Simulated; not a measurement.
{"formula": "MnCo3Si4", "space_group": "R3", "property": "Bader charges", "method": {"name": "r²SCAN, with Bader's analysis of the density", "program": "our DFT code", "known_error": "In our tests on over 100 crystals, our DFT code's and VASP's mean charges of an element differed by 0.01 e in the median, and by about 0.3 e at most, in perchlorates, where our DFT code's match a calculation with all the electrons."}, "notes": ["Sites are numbered by element in the order of the structure's list, and are given only where an element's atoms differ by 0.05 e or more.", "A Bader charge is not an oxidation state: in a salt it's usually smaller, and in an alloy it also counts how the atoms share the space.", "Our own script averages the atoms' charges, and gives any maximum of the density on a bond between two like atoms of a non-metal or metalloid to those atoms.", "Electrons between the atoms, as in an electride, count as an atom's unless the density has a maximum there.", "The remaining notes are on the crystal's structure and ground state.", "r²SCAN puts the magnetic metals Cr, Fe and Co too low in energy beside many of their compounds, so one that has been made can seem unstable, most of all where that element is among its competing phases.", "r²SCAN can give a metal moments that are too large, or that the real one lacks, and can choose the wrong order."], "values": {"mean_charges_e": {"Mn": -0.08, "Co": -0.44, "Si": 0.35}, "charges_of_unlike_sites_e": {"Si1": 0.41, "Si2": 0.33}, "mean_basin_volumes_Å3": {"Mn": 10.5, "Co": 11.0, "Si": 10.7}}, "structure": {"cell": {"a": 6.261, "c": 7.632}, "sites": [["Mn", "3a", 0, 0, 0], ["Co", "9b", 0.0193, 0.7644, 0.4811], ["Si", "3a", 0, 0, 0.7048], ["Si", "9b", 0.1087, 0.3958, 0.9099]], "relaxed_in": "r²SCAN", "starting_structure": "a calculated one from the Open Quantum Materials Database"}, "ground_state": {"method": "r²SCAN", "program": "our DFT code", "energy_above_hull_meV_per_atom": 32, "magnetic_order": "ferromagnetic"}, "run_times": {"this_property": ["Our DFT code, r²SCAN single point with Bader charges (8 atoms, 1,024 k-points, spin-polarised): 57 s on 16 vCPUs (AMD EPYC)."]}}